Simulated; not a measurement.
{"formula": "Pt2AuB2", "space_group": "I4/mmm", "property": "optical response and colour of a metal", "method": {"name": "r²SCAN", "program": "dft", "known_error": "In our tests on 21 metals, its reflectance near 633 nm missed the measured one by 4 percentage points in the median, but by 19 to 28 in copper, TiN and AuAl₂, and in an earlier test by 38 in VN."}, "notes": ["The spectrum is that of independent particles, without local fields or spin–orbit coupling. The free electrons' damping isn't calculated, but taken as 0.1 eV. The transitions between bands are smeared by 0.1 eV, and their lifetimes, which would smooth peaks and dips, are left out.", "A reflectance is a flat surface's at normal incidence, and the colour is that of its mirror reflection in daylight. They and ε are means over polarisations. The film is free-standing and has that mean ε, and the sunlight is AM1.5G. The sphere is far smaller than the wavelength, and a value for a range is a mean over photon energy. The dip is the lowest clear local minimum from 390 to 750 nm, and its place is only rough.", "r²SCAN puts the filled d bands of Au too high, so any transitions from them begin too low, in a true metal by some tenths of an eV.", "The lowest plasmon is taken as the first energy at which ε₁ rises through zero with an ε₂ under 2, or under 5 if that zero is sharp. The strongest peak of energy loss can lie far higher. Over 8 eV ε₁ often grazes zero, so the plasmon can be many eV wide, and another zero could have counted. Its energy hasn't been tested against measurement."], "values": {"unscreened_plasma_energy_of_free_electrons_eV": 6.03, "least_unscreened_plasma_energy_over_polarisations_eV": 4.05, "polarisation_of_plasmon_and_onset": "across c", "lowest_plasmon_eV": 11.14, "interband_onset_eV": null, "reflectance_percent": {"450 nm": 51, "550 nm": 44, "633 nm": 41, "650 nm": 41}, "permittivity_at_633_nm": {"ε1": 11, "ε2": 13}, "dip_in_reflectance": {"wavelength_nm": 720, "reflectance_percent": 40}, "interband_ε2": {"0.5 eV": 5.0, "0.75 eV": 1.6, "1 eV": 1.5, "1.25 eV": 3.7, "1.5 eV": 8.4, "2 eV": 12, "3 eV": 19, "5 eV": 11}, "colour_CIELAB": {"L*": 72, "a*": -1, "b*": -7, "C*": 7}, "sunlight_absorbed_by_an_opaque_piece_percent": 47, "daylight_through_a_10_nm_film_percent": 27, "width_of_hyperbolic_range_eV": 0.33, "absorption_of_a_small_sphere_in_water_um2_per_um3": {"400 to 700 nm": 10, "700 to 1350 nm": 8.2}, "mean_interband_ε2_from_800_to_2500_nm": 3.4}, "structure": {"cell": {"a": 3.179, "c": 12.72}, "sites": [["Pt", "4e", 0, 0, 0.3605], ["Au", "2a", 0, 0, 0], ["B", "4d", 0, 0.5, 0.25]], "relaxed_in": "r²SCAN", "starting_structure": "a calculated one from the Alexandria database"}, "ground_state": {"method": "r²SCAN", "program": "dft", "energy_above_hull_meV_per_atom": 15, "magnetic_order": "none"}, "notes_on_the_results": {"notes": ["The free electrons' plasma energy is 6.03 eV (6.8 across c and 4.0 along c). The plasmon is given for light polarised across c, where the crystal conducts best. That polarisation's ε₁ first rises through zero at 1.55 eV, but with an ε₂ of 9.5 that is too damped to count as a plasmon. The lowest zero that is sharp, or has little loss, is the plasmon at 11.14 eV.", "Up to 8 eV, the mean ε₂ of the transitions between bands has local peaks of 23 at 2.7 eV, 14 at 4.3 eV and 6.9 at 7.5 eV. For light polarised across c, the ε₂ of the transitions between bands is already over 1 at 0.3 eV, the lowest energy that is looked at, so no onset is given. But it falls under 1 higher up. Counting only energies below 5 eV, it stays there longest from 0.71 eV, and that stretch ends at 1.12 eV. A clear window, in which it stays under 1 just above the plasmon, is looked for only where the plasmon lies under 5 eV.", "At 633 nm, depending on the polarisation, it reflects 38% across c and 47% along c, a contrast of 9 points.", "Between 0.5 and 5 eV, a small sphere of it in water absorbs with its most prominent peak at 1.32 eV, where its cross-section for each volume is 15 μm² per μm³ and ε is −4.8 + 6.6i for the polarisation that absorbs most. By 5 eV that cross-section has risen further, to 46. The sphere's plasmon needs ε₁ near −3.5 and a small ε₂.", "From 0.96 eV to 1.29 eV the crystal is hyperbolic: ε₁ is negative for one polarisation and positive for another, and in both larger in size than ε₂. The loss matters least at 1.20 eV, where ε is −12 + 4.6i across c and 14 + 5.7i along c. Its lower end is set by the positive ε₁, and just beyond it ε is 5.0 + 5.3i along c. Its upper end is set by the negative ε₁, and just beyond it ε is −5.8 + 6.1i across c."]}, "run_times": {"this_property": ["r²SCAN single point with independent-particle optics (5 atoms, 1,125 k-points, 63 bands, k·p interpolation between the k-points): 30 s on 4 vCPUs (AMD EPYC)."]}}